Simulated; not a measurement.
{"material": "amorphous PrYO₃ on 4H-SiC", "family": "amorphous insulators on GaN and silicon carbide", "design": {"channel": "4H-SiC", "host": "Y", "guest": "Pr", "share": 0.5, "nitrogen": 0}, "what": "one periodic stack of amorphous PrYO₃ and 4H-SiC(0001), with two interfaces", "formula": "Pr18Y18C120H24O66Si120", "method": "Quenched from the melt with the learned potential PET-MAD, and partly relaxed in r²SCAN (our DFT code) with the channel's inner planes held. The barriers use this stack's line-up, HSE06 edges for the channel, and dielectric-dependent PBE0 edges for the vibrating glass. The channel is two mirrored halves, whose backs are capped with hydrogen and face each other across a gap.", "check_against_measurements": {"summary": "Barriers for holes were compared with 18 photoemission values from three groups, mostly of simple oxides on GaN. A change of insulator within one group's values was 0.63 eV off, against 1.03 eV for predicting no change, but among the metal oxides alone it was hardly better than predicting no change. Barriers for electrons failed the same check (1.6 eV off, no better than no change), and oxynitrides, the interface's own dipole and the other properties are unchecked.", "properties": {"barrier for holes": {"bar": "missed, with an error in a change of 0.63 eV, where 0.5 was allowed and predicting no change gives 1.03", "least_change_taken_as_resolved": "0.65 eV"}}, "failed": {"barrier for electrons": "an error in a change of 1.63 eV, against a bar of 0.50 and 1.60 for predicting no change"}}, "known_limit": "Against 12 measured cases on GaN and SiC, ten of this method's conduction edges were within about 0.8 eV, as often high as low. MgO's was about 3 eV too low, and that of an oxide of Al and Ti 1.5 eV too high. So a change in the barrier for electrons between insulators was no better than predicting none. Where our DFT code holds a lanthanide's 4f shell in the core, it uses pslibrary's PAW files with an added f projector. That projector was set by agreement with VASP, so a repeat in VASP isn't wholly independent.", "caveats": ["The learned potential treated Pr as La. DFT has Pr with its 4f shell in the core, so the edges leave out any 4f levels.", "By our own rule, a cell is partly crystallised if its cations' strongest Bragg peak is over half a perfect crystal's. Glassy ones have 0.15 to 0.4 of it, and some lie between.", "The hybrid's gaps of these glasses can miss those of real films by about 2 eV either way. Silica's is 9.9 eV against a measured 8.9 (Afanas'ev and Stesmans, 2000), and MgO's barriers on GaN are 2.3 eV for holes and 0.1 for electrons, against a measured 1.2 and 2.8 (Supardan and colleagues, 2019)."], "quench_ps": 13.8, "partly_crystallised": false, "strongest_bragg_peak_of_the_cations": 0.488, "barriers_ev": {"electrons": -0.184, "holes": 2.429}, "r2scan_gap_at_one_k_point_ev": 1.729, "largest_force_left_ev_angstrom": 0.042, "structure_from_learned_potential": {"lattice_angstrom": [[9.228, 5.328, 0.0], [-9.228, 5.328, 0.0], [0.0, 0.0, 46.018]], "sites_fractional": [["Si", 0.0009, 0.4983, 0.5959], ["Si", 0.1613, 0.8338, 0.5941], ["Si", 0.9944, 0.9966, 0.5964], ["Si", 0.1665, 0.331, 0.5971], ["Si", 0.3299, 0.6666, 0.5965], ["Si", 0.332, 0.1679, 0.5953], ["Si", 0.5024, 0.5034, 0.597], ["Si", 0.6647, 0.8337, 0.5946], ["Si", 0.4928, 0.9989, 0.5956], ["Si", 0.667, 0.3339, 0.5957], ["Si", 0.8325, 0.6673, 0.5942], ["Si", 0.8283, 0.1629, 0.5966], ["C", 0.1645, 0.6661, 0.5819], ["C", 0.3303, 0.0008, 0.5814], ["C", 0.1636, 0.1651, 0.5825], ["C", 0.3322, 0.4992, 0.5833], ["C", 0.4964, 0.8332, 0.5822], ["C", 0.5004, 0.3354, 0.5825], ["C", 0.6652, 0.6671, 0.5815], ["C", 0.831, 0.0002, 0.5818], ["C", 0.6635, 0.1649, 0.5825], ["C", 0.8343, 0.4994, 0.5819], ["C", 0.9963, 0.8338, 0.5809], ["C", 0.9985, 0.3299, 0.5831], ["Si", 0.1662, 0.6662, 0.5409], ["Si", 0.333, 0.0004, 0.5406], ["Si", 0.1659, 0.1665, 0.5412], ["Si", 0.333, 0.4996, 0.5415], ["Si", 0.4991, 0.8332, 0.541], ["Si", 0.5001, 0.334, 0.5412], ["Si", 0.6661, 0.6665, 0.5407], ["Si", 0.8332, 0.0003, 0.5409], ["Si", 0.6661, 0.1662, 0.5411], ["Si", 0.8337, 0.4998, 0.5409], ["Si", 0.9993, 0.8337, 0.5404], ["Si", 0.9998, 0.3324, 0.5414], ["C", 0.1667, 0.5, 0.5272], ["C", 0.3333, 0.8333, 0.5272], ["C", 0.1667, 1.0, 0.5272], ["C", 0.3333, 0.3333, 0.5272], ["C", 0.5, 0.6667, 0.5272], ["C", 0.5, 0.1667, 0.5272], ["C", 0.6667, 0.5, 0.5272], ["C", 0.8333, 0.8333, 0.5272], ["C", 0.6667, 1.0, 0.5272], ["C", 0.8333, 0.3333, 0.5272], ["C", 0.0, 0.6667, 0.5272], ["C", 0.0, 0.1667, 0.5272], ["Si", 0.1667, 0.5, 0.4861], ["Si", 0.3333, 0.8333, 0.4861], ["Si", 0.1667, 1.0, 0.4861], ["Si", 0.3333, 0.3333, 0.4861], ["Si", 0.5, 0.6667, 0.4861], ["Si", 0.5, 0.1667, 0.4861], ["Si", 0.6667, 0.5, 0.4861], ["Si", 0.8333, 0.8333, 0.4861], ["Si", 0.6667, 1.0, 0.4861], ["Si", 0.8333, 0.3333, 0.4861], ["Si", 0.0, 0.6667, 0.4861], ["Si", 0.0, 0.1667, 0.4861], ["C", 0.1667, 0.6667, 0.4724], ["C", 0.3333, 0.0, 0.4724], ["C", 0.1667, 0.1667, 0.4724], ["C", 0.3333, 0.5, 0.4724], ["C", 0.5, 0.8333, 0.4724], ["C", 0.5, 0.3333, 0.4724], ["C", 0.6667, 0.6667, 0.4724], ["C", 0.8333, 0.0, 0.4724], ["C", 0.6667, 0.1667, 0.4724], ["C", 0.8333, 0.5, 0.4724], ["C", 0.0, 0.8333, 0.4724], ["C", 0.0, 0.3333, 0.4724], ["Si", 0.1667, 0.6667, 0.4314], ["Si", 0.3333, 0.0, 0.4314], ["Si", 0.1667, 0.1667, 0.4314], ["Si", 0.3333, 0.5, 0.4314], ["Si", 0.5, 0.8333, 0.4314], ["Si", 0.5, 0.3333, 0.4314], ["Si", 0.6667, 0.6667, 0.4314], ["Si", 0.8333, 0.0, 0.4314], ["Si", 0.6667, 0.1667, 0.4314], ["Si", 0.8333, 0.5, 0.4314], ["Si", 0.0, 0.8333, 0.4314], ["Si", 0.0, 0.3333, 0.4314], ["C", 1.0, 0.5, 0.4178], ["C", 0.1667, 0.8333, 0.4178], ["C", 0.0, 0.0, 0.4178], ["C", 0.1667, 0.3333, 0.4178], ["C", 0.3333, 0.6667, 0.4178], ["C", 0.3333, 0.1667, 0.4178], ["C", 0.5, 0.5, 0.4178], ["C", 0.6667, 0.8333, 0.4178], ["C", 0.5, 1.0, 0.4178], ["C", 0.6667, 0.3333, 0.4178], ["C", 0.8333, 0.6667, 0.4178], ["C", 0.8333, 0.1667, 0.4178], ["Si", 1.0, 0.5, 0.3767], ["Si", 0.1667, 0.8333, 0.3767], ["Si", 0.0, 0.0, 0.3767], ["Si", 0.1667, 0.3333, 0.3767], ["Si", 0.3333, 0.6667, 0.3767], ["Si", 0.3333, 0.1667, 0.3767], ["Si", 0.5, 0.5, 0.3767], ["Si", 0.6667, 0.8333, 0.3767], ["Si", 0.5, 1.0, 0.3767], ["Si", 0.6667, 0.3333, 0.3767], ["Si", 0.8333, 0.6667, 0.3767], ["Si", 0.8333, 0.1667, 0.3767], ["C", 0.1667, 0.6667, 0.3629], ["C", 0.3333, 0.0, 0.3629], ["C", 0.1667, 0.1667, 0.3629], ["C", 0.3333, 0.5, 0.3629], ["C", 0.5, 0.8333, 0.3629], ["C", 0.5, 0.3333, 0.3629], ["C", 0.6667, 0.6667, 0.3629], ["C", 0.8333, 0.0, 0.3629], ["C", 0.6667, 0.1667, 0.3629], ["C", 0.8333, 0.5, 0.3629], ["C", 0.0, 0.8333, 0.3629], ["C", 0.0, 0.3333, 0.3629], ["H", 0.1667, 0.6667, 0.3397], ["H", 0.3333, 0.0, 0.3397], ["H", 0.1667, 0.1667, 0.3397], ["H", 0.3333, 0.5, 0.3397], ["H", 0.5, 0.8333, 0.3397], ["H", 0.5, 0.3333, 0.3397], ["H", 0.6667, 0.6667, 0.3397], ["H", 0.8333, 0.0, 0.3397], ["H", 0.6667, 0.1667, 0.3397], ["H", 0.8333, 0.5, 0.3397], ["H", 0.0, 0.8333, 0.3397], ["H", 0.0, 0.3333, 0.3397], ["Si", 0.001, 0.5033, 0.0003], ["Si", 0.1709, 0.8423, 0.9987], ["Si", 0.006, 0.0061, 0.9996], ["Si", 0.1673, 0.3363, 0.0041], ["Si", 0.333, 0.6719, 0.9983], ["Si", 0.3377, 0.1769, 0.9995], ["Si", 0.502, 0.5044, 0.9996], ["Si", 0.6687, 0.8372, 0.999], ["Si", 0.5035, 0.007, 0.999], ["Si", 0.6709, 0.34, 0.9983], ["Si", 0.8421, 0.674, 0.999], ["Si", 0.8374, 0.1672, 1.0], ["C", 0.1682, 0.6721, 0.0129], ["C", 0.3367, 0.0074, 0.0131], ["C", 0.1694, 0.1707, 0.0148], ["C", 0.3358, 0.5064, 0.0135], ["C", 0.5009, 0.8365, 0.0128], ["C", 0.5047, 0.3397, 0.0134], ["C", 0.6705, 0.6706, 0.0127], ["C", 0.8362, 0.0013, 0.0136], ["C", 0.6714, 0.1723, 0.0129], ["C", 0.8359, 0.5047, 0.0137], ["C", 0.0049, 0.8398, 0.0137], ["C", 0.0003, 0.3363, 0.0145], ["Si", 0.1672, 0.6682, 0.0542], ["Si", 0.3338, 0.0012, 0.0541], ["Si", 0.1669, 0.1669, 0.0552], ["Si", 0.3337, 0.5011, 0.0548], ["Si", 0.4999, 0.8337, 0.054], ["Si", 0.5013, 0.3344, 0.0543], ["Si", 0.6675, 0.6673, 0.0541], ["Si", 0.8334, 0.9997, 0.0545], ["Si", 0.6673, 0.1677, 0.0541], ["Si", 0.8334, 0.5008, 0.0544], ["Si", 0.0008, 0.8342, 0.0544], ["Si", 0.9998, 0.3336, 0.0552], ["C", 0.1667, 0.5, 0.0683], ["C", 0.3333, 0.8333, 0.0683], ["C", 0.1667, 1.0, 0.0683], ["C", 0.3333, 0.3333, 0.0683], ["C", 0.5, 0.6667, 0.0683], ["C", 0.5, 0.1667, 0.0683], ["C", 0.6667, 0.5, 0.0683], ["C", 0.8333, 0.8333, 0.0683], ["C", 0.6667, 1.0, 0.0683], ["C", 0.8333, 0.3333, 0.0683], ["C", 0.0, 0.6667, 0.0683], ["C", 0.0, 0.1667, 0.0683], ["Si", 0.1667, 0.5, 0.1094], ["Si", 0.3333, 0.8333, 0.1094], ["Si", 0.1667, 1.0, 0.1094], ["Si", 0.3333, 0.3333, 0.1094], ["Si", 0.5, 0.6667, 0.1094], ["Si", 0.5, 0.1667, 0.1094], ["Si", 0.6667, 0.5, 0.1094], ["Si", 0.8333, 0.8333, 0.1094], ["Si", 0.6667, 1.0, 0.1094], ["Si", 0.8333, 0.3333, 0.1094], ["Si", 0.0, 0.6667, 0.1094], ["Si", 0.0, 0.1667, 0.1094], ["C", 0.1667, 0.6667, 0.1231], ["C", 0.3333, 0.0, 0.1231], ["C", 0.1667, 0.1667, 0.1231], ["C", 0.3333, 0.5, 0.1231], ["C", 0.5, 0.8333, 0.1231], ["C", 0.5, 0.3333, 0.1231], ["C", 0.6667, 0.6667, 0.1231], ["C", 0.8333, 0.0, 0.1231], ["C", 0.6667, 0.1667, 0.1231], ["C", 0.8333, 0.5, 0.1231], ["C", 0.0, 0.8333, 0.1231], ["C", 0.0, 0.3333, 0.1231], ["Si", 0.1667, 0.6667, 0.1642], ["Si", 0.3333, 0.0, 0.1642], ["Si", 0.1667, 0.1667, 0.1642], ["Si", 0.3333, 0.5, 0.1642], ["Si", 0.5, 0.8333, 0.1642], ["Si", 0.5, 0.3333, 0.1642], ["Si", 0.6667, 0.6667, 0.1642], ["Si", 0.8333, 0.0, 0.1642], ["Si", 0.6667, 0.1667, 0.1642], ["Si", 0.8333, 0.5, 0.1642], ["Si", 0.0, 0.8333, 0.1642], ["Si", 0.0, 0.3333, 0.1642], ["C", 1.0, 0.5, 0.1777], ["C", 0.1667, 0.8333, 0.1777], ["C", 0.0, 0.0, 0.1777], ["C", 0.1667, 0.3333, 0.1777], ["C", 0.3333, 0.6667, 0.1777], ["C", 0.3333, 0.1667, 0.1777], ["C", 0.5, 0.5, 0.1777], ["C", 0.6667, 0.8333, 0.1777], ["C", 0.5, 1.0, 0.1777], ["C", 0.6667, 0.3333, 0.1777], ["C", 0.8333, 0.6667, 0.1777], ["C", 0.8333, 0.1667, 0.1777], ["Si", 1.0, 0.5, 0.2189], ["Si", 0.1667, 0.8333, 0.2189], ["Si", 0.0, 0.0, 0.2189], ["Si", 0.1667, 0.3333, 0.2189], ["Si", 0.3333, 0.6667, 0.2189], ["Si", 0.3333, 0.1667, 0.2189], ["Si", 0.5, 0.5, 0.2189], ["Si", 0.6667, 0.8333, 0.2189], ["Si", 0.5, 1.0, 0.2189], ["Si", 0.6667, 0.3333, 0.2189], ["Si", 0.8333, 0.6667, 0.2189], ["Si", 0.8333, 0.1667, 0.2189], ["C", 0.1667, 0.6667, 0.2326], ["C", 0.3333, 0.0, 0.2326], ["C", 0.1667, 0.1667, 0.2326], ["C", 0.3333, 0.5, 0.2326], ["C", 0.5, 0.8333, 0.2326], ["C", 0.5, 0.3333, 0.2326], ["C", 0.6667, 0.6667, 0.2326], ["C", 0.8333, 0.0, 0.2326], ["C", 0.6667, 0.1667, 0.2326], ["C", 0.8333, 0.5, 0.2326], ["C", 0.0, 0.8333, 0.2326], ["C", 0.0, 0.3333, 0.2326], ["H", 0.1667, 0.6667, 0.2558], ["H", 0.3333, 0.0, 0.2558], ["H", 0.1667, 0.1667, 0.2558], ["H", 0.3333, 0.5, 0.2558], ["H", 0.5, 0.8333, 0.2558], ["H", 0.5, 0.3333, 0.2558], ["H", 0.6667, 0.6667, 0.2558], ["H", 0.8333, 0.0, 0.2558], ["H", 0.6667, 0.1667, 0.2558], ["H", 0.8333, 0.5, 0.2558], ["H", 0.0, 0.8333, 0.2558], ["H", 0.0, 0.3333, 0.2558], ["O", 0.4769, 0.7677, 0.781], ["Pr", 0.3473, 0.0409, 0.7327], ["Pr", 0.8125, 0.5025, 0.8602], ["O", 0.6798, 0.3509, 0.963], ["O", 0.5999, 0.5078, 0.8801], ["O", 0.6665, 0.8388, 0.6301], ["Pr", 0.746, 0.1991, 0.7317], ["O", 0.7096, 0.72, 0.721], ["O", 0.7408, 0.1055, 0.9086], ["Y", 0.83, 0.3132, 0.935], ["O", 0.302, 0.9203, 0.907], ["O", 0.8302, 0.6659, 0.6295], ["O", 0.5146, 0.751, 0.6821], ["O", 0.8186, 0.7137, 0.839], ["Y", 0.5461, 0.691, 0.8707], ["O", 0.0221, 0.0202, 0.9644], ["O", 0.0036, 0.6988, 0.687], ["Y", 0.1744, 0.0988, 0.7963], ["Y", 0.9429, 0.9229, 0.861], ["O", 0.1393, 0.2907, 0.7869], ["Pr", 0.5035, 0.2428, 0.6681], ["O", 0.8261, 0.0189, 0.8419], ["Pr", 0.1514, 0.483, 0.8667], ["O", 0.696, 0.7989, 0.9055], ["O", 0.2611, 0.0157, 0.6854], ["O", 0.8269, 0.4688, 0.8076], ["O", 0.1836, 0.5733, 0.8091], ["O", 0.0389, 0.7132, 0.7657], ["Pr", 0.7124, 0.949, 0.7962], ["Y", 0.5116, 0.7662, 0.7312], ["O", 0.3983, 0.5233, 0.7405], ["O", 0.5128, 0.8894, 0.8577], ["O", 0.9866, 0.9913, 0.6317], ["O", 0.626, 0.5282, 0.7779], ["O", 0.6565, 0.4884, 0.6846], ["O", 0.0083, 0.9601, 0.9059], ["O", 0.156, 0.0089, 0.8415], ["O", 0.6713, 0.8422, 0.9635], ["O", 0.5118, 0.5165, 0.6327], ["O", 0.3695, 0.6246, 0.9023], ["Pr", 0.5836, 0.28, 0.7971], ["Pr", 0.2929, 0.8966, 0.8595], ["O", 0.3304, 0.1961, 0.965], ["Pr", 0.6773, 0.5717, 0.9309], ["O", 0.7398, 0.1742, 0.7882], ["Pr", 0.084, 0.6651, 0.9277], ["Y", 0.3516, 0.5176, 0.663], ["O", 0.3336, 0.3225, 0.689], ["O", 0.5626, 0.2681, 0.7417], ["Y", 0.8487, 0.6741, 0.7929], ["Y", 0.5775, 0.484, 0.7304], ["O", 0.9981, 0.4915, 0.9652], ["Pr", 0.2515, 0.8029, 0.6659], ["Pr", 0.0494, 0.5872, 0.7242], ["O", 0.5055, 0.0095, 0.9641], ["Y", 0.9886, 0.3105, 0.6635], ["O", 0.4899, 0.5059, 0.9643], ["Pr", 0.2647, 0.4204, 0.9372], ["Pr", 0.4914, 0.8606, 0.9292], ["O", 0.8584, 0.6815, 0.9639], ["Y", 0.6297, 0.9814, 0.6591], ["Y", 0.1544, 0.1152, 0.6623], ["Pr", 0.9207, 0.9316, 0.7329], ["O", 0.3237, 0.6668, 0.632], ["O", 0.1674, 0.4891, 0.6908], ["O", 0.3063, 0.788, 0.7336], ["O", 0.2891, 0.2603, 0.9043], ["O", 0.8436, 0.5059, 0.9109], ["O", 0.9149, 0.3354, 0.849], ["O", 0.5567, 0.0626, 0.6956], ["Y", 0.412, 0.3164, 0.8633], ["O", 0.0028, 0.4881, 0.6318], ["O", 0.914, 0.9154, 0.7828], ["Y", 0.2642, 0.7718, 0.7822], ["O", 0.3335, 0.0049, 0.7861], ["O", 0.6738, 0.3374, 0.6313], ["O", 0.5817, 0.24, 0.8524], ["O", 0.9805, 0.3726, 0.7491], ["Y", 0.2104, 0.0444, 0.9315], ["Y", 0.8507, 0.9875, 0.933], ["O", 0.8539, 0.1659, 0.9648], ["O", 0.3709, 0.4963, 0.8475], ["O", 0.4805, 0.9973, 0.6318], ["O", 0.1013, 0.6714, 0.8718], ["O", 0.1543, 0.8373, 0.629], ["O", 0.7262, 0.972, 0.7425], ["O", 0.8528, 0.3605, 0.6912], ["O", 0.8177, 0.1546, 0.6329], ["O", 0.0643, 0.4165, 0.9139], ["Pr", 0.373, 0.5003, 0.7968], ["O", 0.1692, 0.3282, 0.6339], ["Y", 0.8521, 0.5173, 0.6592], ["Y", 0.7139, 0.121, 0.8627], ["Y", 0.9694, 0.3693, 0.799], ["O", 0.3244, 0.6651, 0.9626], ["O", 0.9907, 0.1372, 0.6941], ["O", 0.3329, 0.1731, 0.6308], ["Pr", 0.7201, 0.721, 0.6665], ["Pr", 0.1708, 0.3185, 0.7309], ["O", 0.1707, 0.0998, 0.7459], ["O", 0.173, 0.8516, 0.9633], ["O", 0.38, 0.2858, 0.813]]}, "structure_after_r2scan": {"lattice_angstrom": [[9.228, 5.328, 0.0], [-9.228, 5.328, 0.0], [0.0, 0.0, 46.018]], "sites_fractional": [["Si", 0.0021, 0.4957, 0.5963], ["Si", 0.1624, 0.834, 0.5947], ["Si", 0.9945, 0.9955, 0.596], ["Si", 0.1666, 0.3284, 0.5964], ["Si", 0.3313, 0.6642, 0.5963], ["Si", 0.3329, 0.1658, 0.595], ["Si", 0.5039, 0.501, 0.5964], ["Si", 0.6665, 0.8311, 0.5945], ["Si", 0.4938, 0.9968, 0.5956], ["Si", 0.6673, 0.3312, 0.5956], ["Si", 0.8346, 0.6646, 0.5947], ["Si", 0.828, 0.1604, 0.5962], ["C", 0.1654, 0.6654, 0.5826], ["C", 0.3314, 0.999, 0.5814], ["C", 0.1646, 0.1633, 0.5823], ["C", 0.3331, 0.4974, 0.5831], ["C", 0.4978, 0.8313, 0.5824], ["C", 0.5011, 0.3333, 0.5824], ["C", 0.6674, 0.6651, 0.5816], ["C", 0.8312, 0.9984, 0.5816], ["C", 0.6635, 0.1629, 0.5824], ["C", 0.8352, 0.4971, 0.5822], ["C", 0.9969, 0.832, 0.5812], ["C", 0.9987, 0.3279, 0.5831], ["Si", 0.1662, 0.6663, 0.5412], ["Si", 0.3332, 0.9999, 0.5407], ["Si", 0.166, 0.166, 0.5411], ["Si", 0.3333, 0.4994, 0.5414], ["Si", 0.4993, 0.833, 0.5411], ["Si", 0.5003, 0.3336, 0.5411], ["Si", 0.6667, 0.6662, 0.5407], ["Si", 0.8331, 1.0, 0.5408], ["Si", 0.666, 0.1657, 0.5411], ["Si", 0.834, 0.4995, 0.541], ["Si", 0.9992, 0.8332, 0.5406], ["Si", 0.9996, 0.332, 0.5413], ["C", 0.1667, 0.5, 0.5272], ["C", 0.3333, 0.8333, 0.5272], ["C", 0.1667, 1.0, 0.5272], ["C", 0.3333, 0.3333, 0.5272], ["C", 0.5, 0.6667, 0.5272], ["C", 0.5, 0.1667, 0.5272], ["C", 0.6667, 0.5, 0.5272], ["C", 0.8333, 0.8333, 0.5272], ["C", 0.6667, 1.0, 0.5272], ["C", 0.8333, 0.3333, 0.5272], ["C", 0.0, 0.6667, 0.5272], ["C", 0.0, 0.1667, 0.5272], ["Si", 0.1667, 0.5, 0.4861], ["Si", 0.3333, 0.8333, 0.4861], ["Si", 0.1667, 1.0, 0.4861], ["Si", 0.3333, 0.3333, 0.4861], ["Si", 0.5, 0.6667, 0.4861], ["Si", 0.5, 0.1667, 0.4861], ["Si", 0.6667, 0.5, 0.4861], ["Si", 0.8333, 0.8333, 0.4861], ["Si", 0.6667, 1.0, 0.4861], ["Si", 0.8333, 0.3333, 0.4861], ["Si", 0.0, 0.6667, 0.4861], ["Si", 0.0, 0.1667, 0.4861], ["C", 0.1667, 0.6667, 0.4724], ["C", 0.3333, 0.0, 0.4724], ["C", 0.1667, 0.1667, 0.4724], ["C", 0.3333, 0.5, 0.4724], ["C", 0.5, 0.8333, 0.4724], ["C", 0.5, 0.3333, 0.4724], ["C", 0.6667, 0.6667, 0.4724], ["C", 0.8333, 0.0, 0.4724], ["C", 0.6667, 0.1667, 0.4724], ["C", 0.8333, 0.5, 0.4724], ["C", 0.0, 0.8333, 0.4724], ["C", 0.0, 0.3333, 0.4724], ["Si", 0.1667, 0.6667, 0.4314], ["Si", 0.3333, 0.0, 0.4314], ["Si", 0.1667, 0.1667, 0.4314], ["Si", 0.3333, 0.5, 0.4314], ["Si", 0.5, 0.8333, 0.4314], ["Si", 0.5, 0.3333, 0.4314], ["Si", 0.6667, 0.6667, 0.4314], ["Si", 0.8333, 0.0, 0.4314], ["Si", 0.6667, 0.1667, 0.4314], ["Si", 0.8333, 0.5, 0.4314], ["Si", 0.0, 0.8333, 0.4314], ["Si", 0.0, 0.3333, 0.4314], ["C", 1.0, 0.5, 0.4178], ["C", 0.1667, 0.8333, 0.4178], ["C", 0.0, 0.0, 0.4178], ["C", 0.1667, 0.3333, 0.4178], ["C", 0.3333, 0.6667, 0.4178], ["C", 0.3333, 0.1667, 0.4178], ["C", 0.5, 0.5, 0.4178], ["C", 0.6667, 0.8333, 0.4178], ["C", 0.5, 1.0, 0.4178], ["C", 0.6667, 0.3333, 0.4178], ["C", 0.8333, 0.6667, 0.4178], ["C", 0.8333, 0.1667, 0.4178], ["Si", 1.0, 0.5, 0.3767], ["Si", 0.1667, 0.8333, 0.3767], ["Si", 0.0, 0.0, 0.3767], ["Si", 0.1667, 0.3333, 0.3767], ["Si", 0.3333, 0.6667, 0.3767], ["Si", 0.3333, 0.1667, 0.3767], ["Si", 0.5, 0.5, 0.3767], ["Si", 0.6667, 0.8333, 0.3767], ["Si", 0.5, 1.0, 0.3767], ["Si", 0.6667, 0.3333, 0.3767], ["Si", 0.8333, 0.6667, 0.3767], ["Si", 0.8333, 0.1667, 0.3767], ["C", 0.1667, 0.6667, 0.3629], ["C", 0.3333, 0.0, 0.3629], ["C", 0.1667, 0.1667, 0.3629], ["C", 0.3333, 0.5, 0.3629], ["C", 0.5, 0.8333, 0.3629], ["C", 0.5, 0.3333, 0.3629], ["C", 0.6667, 0.6667, 0.3629], ["C", 0.8333, 0.0, 0.3629], ["C", 0.6667, 0.1667, 0.3629], ["C", 0.8333, 0.5, 0.3629], ["C", 0.0, 0.8333, 0.3629], ["C", 0.0, 0.3333, 0.3629], ["H", 0.1667, 0.6667, 0.3397], ["H", 0.3333, 0.0, 0.3397], ["H", 0.1667, 0.1667, 0.3397], ["H", 0.3333, 0.5, 0.3397], ["H", 0.5, 0.8333, 0.3397], ["H", 0.5, 0.3333, 0.3397], ["H", 0.6667, 0.6667, 0.3397], ["H", 0.8333, 0.0, 0.3397], ["H", 0.6667, 0.1667, 0.3397], ["H", 0.8333, 0.5, 0.3397], ["H", 0.0, 0.8333, 0.3397], ["H", 0.0, 0.3333, 0.3397], ["Si", 0.999, 0.5013, 0.0005], ["Si", 0.1669, 0.8366, 0.9988], ["Si", 0.0034, 0.0015, 0.0001], ["Si", 0.1653, 0.3336, 0.0094], ["Si", 0.3304, 0.6698, 0.9976], ["Si", 0.3367, 0.1756, 0.9992], ["Si", 0.5052, 0.5032, 0.9992], ["Si", 0.6655, 0.8352, 0.9992], ["Si", 0.5006, 0.0038, 0.9979], ["Si", 0.6707, 0.337, 0.9978], ["Si", 0.838, 0.6728, 0.999], ["Si", 0.8362, 0.1623, 0.0002], ["C", 0.1667, 0.6688, 0.0129], ["C", 0.3342, 0.0051, 0.0123], ["C", 0.1678, 0.1682, 0.0148], ["C", 0.3346, 0.5029, 0.0123], ["C", 0.4977, 0.834, 0.0125], ["C", 0.5042, 0.3371, 0.013], ["C", 0.6681, 0.6696, 0.013], ["C", 0.8348, 0.998, 0.0139], ["C", 0.67, 0.1689, 0.0122], ["C", 0.834, 0.5031, 0.0133], ["C", 0.0029, 0.8365, 0.0138], ["C", 0.9986, 0.3338, 0.0147], ["Si", 0.1669, 0.6681, 0.0541], ["Si", 0.3338, 0.001, 0.0537], ["Si", 0.1665, 0.1656, 0.0559], ["Si", 0.3343, 0.5013, 0.0552], ["Si", 0.499, 0.8336, 0.0538], ["Si", 0.5019, 0.3339, 0.0541], ["Si", 0.6675, 0.6671, 0.0541], ["Si", 0.8327, 0.9985, 0.0546], ["Si", 0.6667, 0.1667, 0.0537], ["Si", 0.8331, 0.5009, 0.0542], ["Si", 0.0, 0.8334, 0.0544], ["Si", 0.9986, 0.333, 0.0559], ["C", 0.1667, 0.5, 0.0683], ["C", 0.3333, 0.8333, 0.0683], ["C", 0.1667, 1.0, 0.0683], ["C", 0.3333, 0.3333, 0.0683], ["C", 0.5, 0.6667, 0.0683], ["C", 0.5, 0.1667, 0.0683], ["C", 0.6667, 0.5, 0.0683], ["C", 0.8333, 0.8333, 0.0683], ["C", 0.6667, 1.0, 0.0683], ["C", 0.8333, 0.3333, 0.0683], ["C", 0.0, 0.6667, 0.0683], ["C", 0.0, 0.1667, 0.0683], ["Si", 0.1667, 0.5, 0.1094], ["Si", 0.3333, 0.8333, 0.1094], ["Si", 0.1667, 1.0, 0.1094], ["Si", 0.3333, 0.3333, 0.1094], ["Si", 0.5, 0.6667, 0.1094], ["Si", 0.5, 0.1667, 0.1094], ["Si", 0.6667, 0.5, 0.1094], ["Si", 0.8333, 0.8333, 0.1094], ["Si", 0.6667, 1.0, 0.1094], ["Si", 0.8333, 0.3333, 0.1094], ["Si", 0.0, 0.6667, 0.1094], ["Si", 0.0, 0.1667, 0.1094], ["C", 0.1667, 0.6667, 0.1231], ["C", 0.3333, 0.0, 0.1231], ["C", 0.1667, 0.1667, 0.1231], ["C", 0.3333, 0.5, 0.1231], ["C", 0.5, 0.8333, 0.1231], ["C", 0.5, 0.3333, 0.1231], ["C", 0.6667, 0.6667, 0.1231], ["C", 0.8333, 0.0, 0.1231], ["C", 0.6667, 0.1667, 0.1231], ["C", 0.8333, 0.5, 0.1231], ["C", 0.0, 0.8333, 0.1231], ["C", 0.0, 0.3333, 0.1231], ["Si", 0.1667, 0.6667, 0.1642], ["Si", 0.3333, 0.0, 0.1642], ["Si", 0.1667, 0.1667, 0.1642], ["Si", 0.3333, 0.5, 0.1642], ["Si", 0.5, 0.8333, 0.1642], ["Si", 0.5, 0.3333, 0.1642], ["Si", 0.6667, 0.6667, 0.1642], ["Si", 0.8333, 0.0, 0.1642], ["Si", 0.6667, 0.1667, 0.1642], ["Si", 0.8333, 0.5, 0.1642], ["Si", 0.0, 0.8333, 0.1642], ["Si", 0.0, 0.3333, 0.1642], ["C", 1.0, 0.5, 0.1777], ["C", 0.1667, 0.8333, 0.1777], ["C", 0.0, 0.0, 0.1777], ["C", 0.1667, 0.3333, 0.1777], ["C", 0.3333, 0.6667, 0.1777], ["C", 0.3333, 0.1667, 0.1777], ["C", 0.5, 0.5, 0.1777], ["C", 0.6667, 0.8333, 0.1777], ["C", 0.5, 1.0, 0.1777], ["C", 0.6667, 0.3333, 0.1777], ["C", 0.8333, 0.6667, 0.1777], ["C", 0.8333, 0.1667, 0.1777], ["Si", 1.0, 0.5, 0.2189], ["Si", 0.1667, 0.8333, 0.2189], ["Si", 0.0, 0.0, 0.2189], ["Si", 0.1667, 0.3333, 0.2189], ["Si", 0.3333, 0.6667, 0.2189], ["Si", 0.3333, 0.1667, 0.2189], ["Si", 0.5, 0.5, 0.2189], ["Si", 0.6667, 0.8333, 0.2189], ["Si", 0.5, 1.0, 0.2189], ["Si", 0.6667, 0.3333, 0.2189], ["Si", 0.8333, 0.6667, 0.2189], ["Si", 0.8333, 0.1667, 0.2189], ["C", 0.1667, 0.6667, 0.2326], ["C", 0.3333, 0.0, 0.2326], ["C", 0.1667, 0.1667, 0.2326], ["C", 0.3333, 0.5, 0.2326], ["C", 0.5, 0.8333, 0.2326], ["C", 0.5, 0.3333, 0.2326], ["C", 0.6667, 0.6667, 0.2326], ["C", 0.8333, 0.0, 0.2326], ["C", 0.6667, 0.1667, 0.2326], ["C", 0.8333, 0.5, 0.2326], ["C", 0.0, 0.8333, 0.2326], ["C", 0.0, 0.3333, 0.2326], ["H", 0.1667, 0.6667, 0.2558], ["H", 0.3333, 0.0, 0.2558], ["H", 0.1667, 0.1667, 0.2558], ["H", 0.3333, 0.5, 0.2558], ["H", 0.5, 0.8333, 0.2558], ["H", 0.5, 0.3333, 0.2558], ["H", 0.6667, 0.6667, 0.2558], ["H", 0.8333, 0.0, 0.2558], ["H", 0.6667, 0.1667, 0.2558], ["H", 0.8333, 0.5, 0.2558], ["H", 0.0, 0.8333, 0.2558], ["H", 0.0, 0.3333, 0.2558], ["O", 0.4892, 0.7454, 0.7813], ["Pr", 0.3595, 0.0188, 0.7324], ["Pr", 0.8355, 0.4832, 0.8607], ["O", 0.6804, 0.346, 0.9622], ["O", 0.6268, 0.5054, 0.8773], ["O", 0.6691, 0.8322, 0.6301], ["Pr", 0.7552, 0.1819, 0.7317], ["O", 0.7164, 0.7018, 0.7196], ["O", 0.7418, 0.0871, 0.9091], ["Y", 0.8346, 0.3009, 0.9355], ["O", 0.2909, 0.8933, 0.9091], ["O", 0.8363, 0.659, 0.6303], ["O", 0.5125, 0.7359, 0.6818], ["O", 0.8864, 0.7024, 0.8399], ["Y", 0.5586, 0.6886, 0.871], ["O", 0.025, 0.0155, 0.9649], ["O", 0.0126, 0.6817, 0.6877], ["Y", 0.1934, 0.0816, 0.7958], ["Y", 0.9506, 0.9051, 0.8612], ["O", 0.1541, 0.2693, 0.7859], ["Pr", 0.5024, 0.2243, 0.6672], ["O", 0.7687, 0.9278, 0.8443], ["Pr", 0.1656, 0.4548, 0.8675], ["O", 0.6976, 0.777, 0.9077], ["O", 0.2737, 0.9996, 0.6853], ["O", 0.8444, 0.4461, 0.8076], ["O", 0.196, 0.5483, 0.8084], ["O", 0.0529, 0.6875, 0.766], ["Pr", 0.7209, 0.9257, 0.7939], ["Y", 0.519, 0.7427, 0.7303], ["O", 0.41, 0.4995, 0.7407], ["O", 0.501, 0.8763, 0.8665], ["O", 0.9856, 0.9941, 0.6313], ["O", 0.6468, 0.5132, 0.7787], ["O", 0.6534, 0.4652, 0.685], ["O", 0.0164, 0.9578, 0.9055], ["O", 0.1652, 0.0033, 0.8418], ["O", 0.6658, 0.8444, 0.9638], ["O", 0.5157, 0.5127, 0.6323], ["O", 0.375, 0.6033, 0.9029], ["Pr", 0.6035, 0.2668, 0.7973], ["Pr", 0.2813, 0.87, 0.8614], ["O", 0.323, 0.1972, 0.9646], ["Pr", 0.6844, 0.5502, 0.9302], ["O", 0.7486, 0.1508, 0.7877], ["Pr", 0.108, 0.6437, 0.9282], ["Y", 0.3467, 0.4983, 0.6615], ["O", 0.3266, 0.2987, 0.6867], ["O", 0.5727, 0.2469, 0.7434], ["Y", 0.8718, 0.6558, 0.7937], ["Y", 0.5937, 0.4682, 0.7316], ["O", 0.9944, 0.4805, 0.9657], ["Pr", 0.247, 0.7831, 0.6646], ["Pr", 0.0613, 0.5642, 0.7237], ["O", 0.4994, 0.0046, 0.9629], ["Y", 0.9899, 0.2908, 0.6632], ["O", 0.5001, 0.5071, 0.9638], ["Pr", 0.2819, 0.4059, 0.9364], ["Pr", 0.4976, 0.8523, 0.9283], ["O", 0.8466, 0.6854, 0.9639], ["Y", 0.6308, 0.9709, 0.6585], ["Y", 0.1559, 0.0881, 0.6619], ["Pr", 0.9266, 0.9144, 0.7321], ["O", 0.3263, 0.6599, 0.632], ["O", 0.1725, 0.4705, 0.6913], ["O", 0.3154, 0.767, 0.7338], ["O", 0.3118, 0.2604, 0.9028], ["O", 0.8604, 0.4963, 0.9114], ["O", 0.9321, 0.2914, 0.848], ["O", 0.565, 0.0554, 0.6958], ["Y", 0.436, 0.3111, 0.8625], ["O", 0.0068, 0.4831, 0.6324], ["O", 0.9202, 0.8933, 0.7824], ["Y", 0.2759, 0.7499, 0.7823], ["O", 0.3415, 0.9805, 0.7863], ["O", 0.6742, 0.3316, 0.6312], ["O", 0.6066, 0.2318, 0.8518], ["O", 0.9927, 0.3485, 0.7486], ["Y", 0.2088, 0.0254, 0.9334], ["Y", 0.8515, 0.9706, 0.934], ["O", 0.8608, 0.1599, 0.9653], ["O", 0.3897, 0.4884, 0.8472], ["O", 0.4826, 0.9929, 0.6321], ["O", 0.1106, 0.6367, 0.8718], ["O", 0.1562, 0.8453, 0.6297], ["O", 0.7308, 0.9525, 0.7407], ["O", 0.8626, 0.3488, 0.6919], ["O", 0.815, 0.1492, 0.6326], ["O", 0.0724, 0.3941, 0.9154], ["Pr", 0.3813, 0.4784, 0.7964], ["O", 0.1694, 0.3235, 0.6331], ["Y", 0.8526, 0.5027, 0.66], ["Y", 0.7125, 0.0927, 0.8632], ["Y", 0.9839, 0.3457, 0.7986], ["O", 0.3195, 0.6582, 0.9617], ["O", 0.9927, 0.1164, 0.6945], ["O", 0.334, 0.1699, 0.6305], ["Pr", 0.706, 0.696, 0.6651], ["Pr", 0.1809, 0.2957, 0.7296], ["O", 0.1814, 0.0776, 0.7446], ["O", 0.1637, 0.8359, 0.9633], ["O", 0.3966, 0.2706, 0.8126]]}, "definitions": "The barrier for holes is the channel's valence edge less the insulator's, and that for electrons is the insulator's conduction edge less the channel's. By our own rule, the glass's valence edge passes over one filled level for every 20 anions, which in oxides usually puts it 0.2 to 0.7 eV under the highest, and with nitrogen can put it further. Its conduction edge passes over up to as many empty levels that are spread over fewer than ten atoms.", "run_times": ["r²SCAN and HSE06 on the channel's crystal in our DFT code (8 atoms): 8 s on 16 vCPUs (Intel Xeon).", "melt, quench and vibrations of the glass with PET-MAD, 6 runs (95 atoms): 1,879 to 1,915 s each on 4 vCPUs (AMD EPYC).", "r²SCAN relaxation of the glass in our DFT code, 6 runs (95 atoms): 164 to 748 s each on 16 vCPUs (AMD EPYC, Intel Xeon).", "levels of the glass in our DFT code, once with HSE06 and twice with dielectric-dependent PBE0, 6 runs (95 atoms): 259 to 414 s each on 16 vCPUs (AMD EPYC).", "melt and quench of the insulator on the channel with PET-MAD, 10 runs (270 atoms): 901 to 5,745 s each on 16 vCPUs (AMD EPYC, Intel Xeon).", "r²SCAN relaxation of the stack in our DFT code, 10 runs (366 atoms): 202 to 767 s each on 16 vCPUs (AMD EPYC, Intel Xeon)."]}